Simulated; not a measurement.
{"formula": "BaSn2VF8", "space_group": "P-1", "property": "Mössbauer parameters", "of": {"nucleus": "119Sn"}, "method": {"name": "r²SCAN", "program": "dft", "known_error": "In our tests its isomer shifts missed 27 measured ones by 0.12 mm/s on average, and its splittings were typically a quarter off, and too large for tin(II)."}, "notes": ["The parameters are for atoms at rest. Velocities are for the γ ray of 23.87 keV. They are calculated without the U, on the structure and in the magnetic order that r²SCAN+U gave. The splitting has the sign of eQVzz, for the excited level's tabulated quadrupole moment Q of −132 mb (Stone, IAEA, INDC(NDS)-0833, 2021).", "The hyperfine field rests on the calculated magnetic order, leaves out its orbital and dipolar parts, and isn't given as a value. At Sb in Pd₂MnSb it was 15% too large (Phys. Rev. C 13, OSTI 7362589).", "The isomer shift is against CaSnO₃ or SnO₂, from the density at the nucleus by a straight line that is fitted to the measured shifts of 27 sites. How well it ranks similar crystals hasn't been tested.", "Spin–orbit coupling is left out, which can move the gradients at and beside Sn. In our tests it moved some heavy elements' by next to nothing, and Bi's in Bi₂Se₃ by over half.", "The gradients are those of the magnetic state, whose order, uneven filling of the orbitals or slight distortion can give a site a gradient or an asymmetry that the structure's symmetry forbids.", "The remaining notes are on the crystal's structure and ground state.", "In our tests on five chlorides and bromides, the gap in r²SCAN with a U was up to 1.5 eV too narrow. We have tested no fluoride, whose gap may be several eV too narrow.", "r²SCAN+U can choose the wrong magnetic order, or give one to a crystal that really has none."], "caution": "The crystal's structure or ground state is in some doubt; see the notes after the results.", "values": {"sites": {"Sn": {"isomer_shift_mm_per_s": 3.29, "quadrupole_splitting_mm_per_s": 1.59, "Vzz_1e21_V_per_m2": -19.1, "asymmetry": 0.19, "Vzz_axis": "at 38° to its shortest bond (to F)", "contact_hyperfine_field_T": null}}}, "structure": {"cell": {"a": 4.917, "b": 5.53, "c": 7.271, "alpha": 85.18, "beta": 91.17, "gamma": 84.99}, "sites": [["Ba", "1a", 0, 0, 0], ["Sn", "2i", 0.4878, 0.454, 0.7175], ["V", "1b", 0, 0, 0.5], ["F", "2i", 0.1307, 0.7343, 0.7212], ["F", "2i", 0.1537, 0.2547, 0.6653], ["F", "2i", 0.3159, 0.9301, 0.3205], ["F", "2i", 0.4365, 0.2759, 0.9789]], "relaxed_in": "r²SCAN+U (U = 1 eV on V)", "starting_structure": "a calculated one from the Alexandria database"}, "ground_state": {"method": "r²SCAN+U", "program": "dft", "energy_above_hull_meV_per_atom": 88, "magnetic_order": "ferromagnetic", "kind_of_order_is_decided_in_this_method": false}, "notes_on_the_results": {"notes": ["At Sn the calculation gives a contact hyperfine field of +0.3 T, counted as positive along the crystal's net spin moment.", "By Löwdin's projections, Sn's valence shell holds 1.64 s and 1.22 p electrons, of which the p orbital along the axis of Vzz holds 0.51 electrons, and the two across it 0.36 each on average. These counts move charge from anions to cations, so they compare only between sites with like neighbours, and to about 0.03 electron. In our tests an imbalance of under 0.2 electron followed the gradient poorly. In a few test crystals an s electron was worth about +3.6 mm/s of shift, and a p electron −0.4.", "The remaining notes are on the crystal's structure and ground state.", "The magnetic order is undecided, since the lowest states are too close to rank with confidence."]}, "run_times": {"this_property": ["r²SCAN single point (12 atoms, 48 k-points, spin-polarised): 14 s on 4 vCPUs (AMD EPYC).", "r²SCAN single point (12 atoms, 210 k-points, spin-polarised): 18 s on 16 vCPUs (AMD EPYC).", "r²SCAN single point with electric field gradients (12 atoms, 210 k-points, spin-polarised): 32 s on 16 vCPUs (AMD EPYC).", "r²SCAN single point (12 atoms, 210 k-points, spin-polarised): 34 s on 16 vCPUs (AMD EPYC).", "Together these used 23 vCPU-minutes."]}}